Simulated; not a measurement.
{"series": "On fluorinated α-Al₂O₃(0001), with 10.2 F per nm², a compound of Al hands one Cl to one Al atom, and leaves with one of the surface's halogen atoms", "what_changes": "the ligands that stay", "about": "These values are gathered from the members' own records, and the series may have further members that aren't given here. A pair of members is compared in the methods that have both. The methods disagree on it if two put it in opposite orders, each by more than any stated margin, and it's otherwise too close to tell if one is within that margin. Signs are counted likewise. A percentage is null where the mean size is within the margin. Agreement between methods doesn't show that they're right.", "quantities": [{"quantity": "the barrier from the lowest earlier minimum on the surface to the saddle, in eV", "methods_and_checks": ["A model of a step in thermal atomic layer etching. Materials and reagents are varied systematically, so this pair needn't be a known or workable etch. A star marks what is bound to the surface. Each gas is the one written molecule, though some would condense or form dimers, as those of Al and Ga do strongly. Plane-wave PAW DFT on slabs in the DFT code, with no zero-point terms. A learned potential proposed the structures, r²SCAN+rVV10 converged them, and any other method is a single point on those. This sort missed our check against the temperatures at which chlorosilanes begin to exchange Cl for F on fluoride powders, which tests only an order. Over 14 cases, the path's highest point over the free reagent in r²SCAN+rVV10 put 16 of 22 like pairs (73%) in the measured order, where the mark was 75% and chance gives 50%. No other reagent or sort of surface was tested. Si(CH₃)₄, which doesn't react, lay above SiCl₄ on 5 of the 5 fluorides that have both values, where the mark was 5 of 6. No single step's measured barrier was found. RPBE has no dispersion term, so can put a state that dispersion binds, as it does a large adsorbed molecule, far too high. The methods' agreement is therefore also counted without it. A search with twice the effort and another seed led DFT to a highest saddle or a product over 0.1 eV lower in 8 of 28 repeated cases (by up to 1.19 eV), and to another sort of outcome in 3. On bare oxides alone, it found a lower one in 4 of 7. "], "members": [{"member": "AlCl(CH₃)₂", "note": "F* + AlCl(CH₃)₂ → Cl* + AlF(CH₃)₂. Al goes to a terminal F of the same Al atom. The Al–F bond is already made at the path's start, and its forming may have a barrier. In r²SCAN+rVV10 this path's own products lie 1.6 eV above the saddle. It's on the prepared surface, which can rebuild to a lower form. Its own record lists a doubt.", "r²SCAN+rVV10": 0.12, "HSE06-D3(BJ)": 0.15, "rev-vdW-DF2": 0.14, "RPBE": 0.22, "ωB97M-V": 0.09}, {"member": "AlCl₂(CH₃)", "note": "F* + AlCl₂(CH₃) → Cl* + AlFCl(CH₃). Al goes to a terminal F of the same Al atom. The Al–F bond is already made at the path's start, and its forming may have a barrier. In r²SCAN+rVV10 this path's own products lie 1.5 eV above the saddle. It's on the prepared surface, which can rebuild to a lower form. Its own record lists a doubt.", "r²SCAN+rVV10": 0.17, "HSE06-D3(BJ)": 0.21, "rev-vdW-DF2": 0.2, "RPBE": 0.31, "ωB97M-V": 0.14}, {"member": "AlCl₃", "note": "F* + AlCl₃ → Cl* + AlFCl₂. Al goes to a terminal F of the same Al atom. The Al–F bond is already made at the path's start, and its forming may have a barrier. In r²SCAN+rVV10 this path's own products lie 1.3 eV above the saddle. It's on the prepared surface, which can rebuild to a lower form. Its own record lists a doubt.", "r²SCAN+rVV10": 0.25, "HSE06-D3(BJ)": 0.3, "rev-vdW-DF2": 0.28, "RPBE": 0.42, "ωB97M-V": 0.22}], "agreement": {"margin": 0.03, "all methods but RPBE": {"on_each_member's_sign": {"agree": 3, "disagree": 0}, "on_each_pair's_order": {"agree": 3, "disagree": 0}}, "all methods": {"on_each_member's_sign": {"agree": 3, "disagree": 0}, "on_each_pair's_order": {"agree": 3, "disagree": 0}}, "HSE06-D3(BJ) against r²SCAN+rVV10": {"on_each_member's_sign": {"agree": 3, "disagree": 0}, "on_each_pair's_order": {"agree": 3, "disagree": 0}, "mean_difference": 0.04, "mean_absolute_difference_as_percent_of_the_mean_size": 22.2, "mean_absolute_difference_in_changes_between_members_as_percent_of_their_mean_size": 15.4}, "rev-vdW-DF2 against r²SCAN+rVV10": {"on_each_member's_sign": {"agree": 3, "disagree": 0}, "on_each_pair's_order": {"agree": 3, "disagree": 0}, "mean_difference": 0.0267, "mean_absolute_difference_as_percent_of_the_mean_size": 14.8, "mean_absolute_difference_in_changes_between_members_as_percent_of_their_mean_size": 7.7}, "ωB97M-V against r²SCAN+rVV10": {"on_each_member's_sign": {"agree": 3, "disagree": 0}, "on_each_pair's_order": {"agree": 3, "disagree": 0}, "mean_difference": -0.03, "mean_absolute_difference_as_percent_of_the_mean_size": 16.7, "mean_absolute_difference_in_changes_between_members_as_percent_of_their_mean_size": 0.0}, "RPBE against r²SCAN+rVV10": {"on_each_member's_sign": {"agree": 3, "disagree": 0}, "on_each_pair's_order": {"agree": 3, "disagree": 0}, "mean_difference": 0.137, "mean_absolute_difference_as_percent_of_the_mean_size": 75.9, "mean_absolute_difference_in_changes_between_members_as_percent_of_their_mean_size": 53.8}}}, {"quantity": "the largest rise on the whole way from the reactants to the products, any desorption included, in eV", "methods_and_checks": ["A model of a step in thermal atomic layer etching. Materials and reagents are varied systematically, so this pair needn't be a known or workable etch. A star marks what is bound to the surface. Each gas is the one written molecule, though some would condense or form dimers, as those of Al and Ga do strongly. Plane-wave PAW DFT on slabs in the DFT code, with no zero-point terms. A learned potential proposed the structures, r²SCAN+rVV10 converged them, and any other method is a single point on those. This sort missed our check against the temperatures at which chlorosilanes begin to exchange Cl for F on fluoride powders, which tests only an order. Over 14 cases, the path's highest point over the free reagent in r²SCAN+rVV10 put 16 of 22 like pairs (73%) in the measured order, where the mark was 75% and chance gives 50%. No other reagent or sort of surface was tested. Si(CH₃)₄, which doesn't react, lay above SiCl₄ on 5 of the 5 fluorides that have both values, where the mark was 5 of 6. No single step's measured barrier was found. RPBE has no dispersion term, so can put a state that dispersion binds, as it does a large adsorbed molecule, far too high. The methods' agreement is therefore also counted without it. A search with twice the effort and another seed led DFT to a highest saddle or a product over 0.1 eV lower in 8 of 28 repeated cases (by up to 1.19 eV), and to another sort of outcome in 3. On bare oxides alone, it found a lower one in 4 of 7. "], "members": [{"member": "AlCl(CH₃)₂", "note": "F* + AlCl(CH₃)₂ → Cl* + AlF(CH₃)₂. Al goes to a terminal F of the same Al atom. The Al–F bond is already made at the path's start, and its forming may have a barrier. In r²SCAN+rVV10 this path's own products lie 1.6 eV above the saddle. It's on the prepared surface, which can rebuild to a lower form. Its own record lists a doubt.", "r²SCAN+rVV10": 2.02, "HSE06-D3(BJ)": 1.94, "rev-vdW-DF2": 1.68, "RPBE": 0.82, "ωB97M-V": 1.97}, {"member": "AlCl₂(CH₃)", "note": "F* + AlCl₂(CH₃) → Cl* + AlFCl(CH₃). Al goes to a terminal F of the same Al atom. The Al–F bond is already made at the path's start, and its forming may have a barrier. In r²SCAN+rVV10 this path's own products lie 1.5 eV above the saddle. It's on the prepared surface, which can rebuild to a lower form. Its own record lists a doubt.", "r²SCAN+rVV10": 1.94, "HSE06-D3(BJ)": 1.86, "rev-vdW-DF2": 1.58, "RPBE": 0.71, "ωB97M-V": 1.88}, {"member": "AlCl₃", "note": "F* + AlCl₃ → Cl* + AlFCl₂. Al goes to a terminal F of the same Al atom. The Al–F bond is already made at the path's start, and its forming may have a barrier. In r²SCAN+rVV10 this path's own products lie 1.3 eV above the saddle. It's on the prepared surface, which can rebuild to a lower form. Its own record lists a doubt.", "r²SCAN+rVV10": 1.87, "HSE06-D3(BJ)": 1.81, "rev-vdW-DF2": 1.51, "RPBE": 0.65, "ωB97M-V": 1.82}], "agreement": {"margin": 0.03, "all methods but RPBE": {"on_each_member's_sign": {"agree": 3, "disagree": 0}, "on_each_pair's_order": {"agree": 3, "disagree": 0}}, "all methods": {"on_each_member's_sign": {"agree": 3, "disagree": 0}, "on_each_pair's_order": {"agree": 3, "disagree": 0}}, "HSE06-D3(BJ) against r²SCAN+rVV10": {"on_each_member's_sign": {"agree": 3, "disagree": 0}, "on_each_pair's_order": {"agree": 3, "disagree": 0}, "mean_difference": -0.0733, "mean_absolute_difference_as_percent_of_the_mean_size": 3.8, "mean_absolute_difference_in_changes_between_members_as_percent_of_their_mean_size": 13.3}, "rev-vdW-DF2 against r²SCAN+rVV10": {"on_each_member's_sign": {"agree": 3, "disagree": 0}, "on_each_pair's_order": {"agree": 3, "disagree": 0}, "mean_difference": -0.353, "mean_absolute_difference_as_percent_of_the_mean_size": 18.2, "mean_absolute_difference_in_changes_between_members_as_percent_of_their_mean_size": 13.3}, "ωB97M-V against r²SCAN+rVV10": {"on_each_member's_sign": {"agree": 3, "disagree": 0}, "on_each_pair's_order": {"agree": 3, "disagree": 0}, "mean_difference": -0.0533, "mean_absolute_difference_as_percent_of_the_mean_size": 2.7, "mean_absolute_difference_in_changes_between_members_as_percent_of_their_mean_size": 6.7}, "RPBE against r²SCAN+rVV10": {"on_each_member's_sign": {"agree": 3, "disagree": 0}, "on_each_pair's_order": {"agree": 3, "disagree": 0}, "mean_difference": -1.22, "mean_absolute_difference_as_percent_of_the_mean_size": 62.6, "mean_absolute_difference_in_changes_between_members_as_percent_of_their_mean_size": 20.0}}}, {"quantity": "the saddle's energy from the gas, in eV", "methods_and_checks": ["A model of a step in thermal atomic layer etching. Materials and reagents are varied systematically, so this pair needn't be a known or workable etch. A star marks what is bound to the surface. Each gas is the one written molecule, though some would condense or form dimers, as those of Al and Ga do strongly. Plane-wave PAW DFT on slabs in the DFT code, with no zero-point terms. A learned potential proposed the structures, r²SCAN+rVV10 converged them, and any other method is a single point on those. This sort missed our check against the temperatures at which chlorosilanes begin to exchange Cl for F on fluoride powders, which tests only an order. Over 14 cases, the path's highest point over the free reagent in r²SCAN+rVV10 put 16 of 22 like pairs (73%) in the measured order, where the mark was 75% and chance gives 50%. No other reagent or sort of surface was tested. Si(CH₃)₄, which doesn't react, lay above SiCl₄ on 5 of the 5 fluorides that have both values, where the mark was 5 of 6. No single step's measured barrier was found. RPBE has no dispersion term, so can put a state that dispersion binds, as it does a large adsorbed molecule, far too high. The methods' agreement is therefore also counted without it. A search with twice the effort and another seed led DFT to a highest saddle or a product over 0.1 eV lower in 8 of 28 repeated cases (by up to 1.19 eV), and to another sort of outcome in 3. On bare oxides alone, it found a lower one in 4 of 7. "], "members": [{"member": "AlCl(CH₃)₂", "note": "F* + AlCl(CH₃)₂ → Cl* + AlF(CH₃)₂. Al goes to a terminal F of the same Al atom. The Al–F bond is already made at the path's start, and its forming may have a barrier. In r²SCAN+rVV10 this path's own products lie 1.6 eV above the saddle. It's on the prepared surface, which can rebuild to a lower form. Its own record lists a doubt.", "r²SCAN+rVV10": -1.65, "HSE06-D3(BJ)": -1.63, "rev-vdW-DF2": -1.41, "RPBE": -0.54, "ωB97M-V": -1.66}, {"member": "AlCl₂(CH₃)", "note": "F* + AlCl₂(CH₃) → Cl* + AlFCl(CH₃). Al goes to a terminal F of the same Al atom. The Al–F bond is already made at the path's start, and its forming may have a barrier. In r²SCAN+rVV10 this path's own products lie 1.5 eV above the saddle. It's on the prepared surface, which can rebuild to a lower form. Its own record lists a doubt.", "r²SCAN+rVV10": -1.5, "HSE06-D3(BJ)": -1.48, "rev-vdW-DF2": -1.24, "RPBE": -0.35, "ωB97M-V": -1.51}, {"member": "AlCl₃", "note": "F* + AlCl₃ → Cl* + AlFCl₂. Al goes to a terminal F of the same Al atom. The Al–F bond is already made at the path's start, and its forming may have a barrier. In r²SCAN+rVV10 this path's own products lie 1.3 eV above the saddle. It's on the prepared surface, which can rebuild to a lower form. Its own record lists a doubt.", "r²SCAN+rVV10": -1.34, "HSE06-D3(BJ)": -1.32, "rev-vdW-DF2": -1.07, "RPBE": -0.16, "ωB97M-V": -1.34}], "agreement": {"margin": 0.03, "all methods but RPBE": {"on_each_member's_sign": {"agree": 3, "disagree": 0}, "on_each_pair's_order": {"agree": 3, "disagree": 0}}, "all methods": {"on_each_member's_sign": {"agree": 3, "disagree": 0}, "on_each_pair's_order": {"agree": 3, "disagree": 0}}, "HSE06-D3(BJ) against r²SCAN+rVV10": {"on_each_member's_sign": {"agree": 3, "disagree": 0}, "on_each_pair's_order": {"agree": 3, "disagree": 0}, "mean_difference": 0.02, "mean_absolute_difference_as_percent_of_the_mean_size": 1.3, "mean_absolute_difference_in_changes_between_members_as_percent_of_their_mean_size": 0.0}, "rev-vdW-DF2 against r²SCAN+rVV10": {"on_each_member's_sign": {"agree": 3, "disagree": 0}, "on_each_pair's_order": {"agree": 3, "disagree": 0}, "mean_difference": 0.257, "mean_absolute_difference_as_percent_of_the_mean_size": 17.1, "mean_absolute_difference_in_changes_between_members_as_percent_of_their_mean_size": 9.7}, "ωB97M-V against r²SCAN+rVV10": {"on_each_member's_sign": {"agree": 3, "disagree": 0}, "on_each_pair's_order": {"agree": 3, "disagree": 0}, "mean_difference": -0.00667, "mean_absolute_difference_as_percent_of_the_mean_size": 0.4, "mean_absolute_difference_in_changes_between_members_as_percent_of_their_mean_size": 3.2}, "RPBE against r²SCAN+rVV10": {"on_each_member's_sign": {"agree": 3, "disagree": 0}, "on_each_pair's_order": {"agree": 3, "disagree": 0}, "mean_difference": 1.15, "mean_absolute_difference_as_percent_of_the_mean_size": 76.6, "mean_absolute_difference_in_changes_between_members_as_percent_of_their_mean_size": 22.6}}}, {"quantity": "the adsorption energy, in eV", "methods_and_checks": ["A model of a step in thermal atomic layer etching. Materials and reagents are varied systematically, so this pair needn't be a known or workable etch. A star marks what is bound to the surface. Each gas is the one written molecule, though some would condense or form dimers, as those of Al and Ga do strongly. Plane-wave PAW DFT on slabs in the DFT code, with no zero-point terms. A learned potential proposed the structures, r²SCAN+rVV10 converged them, and any other method is a single point on those. This sort missed our check against the temperatures at which chlorosilanes begin to exchange Cl for F on fluoride powders, which tests only an order. Over 14 cases, the path's highest point over the free reagent in r²SCAN+rVV10 put 16 of 22 like pairs (73%) in the measured order, where the mark was 75% and chance gives 50%. No other reagent or sort of surface was tested. Si(CH₃)₄, which doesn't react, lay above SiCl₄ on 5 of the 5 fluorides that have both values, where the mark was 5 of 6. No single step's measured barrier was found. RPBE has no dispersion term, so can put a state that dispersion binds, as it does a large adsorbed molecule, far too high. The methods' agreement is therefore also counted without it. A search with twice the effort and another seed led DFT to a highest saddle or a product over 0.1 eV lower in 8 of 28 repeated cases (by up to 1.19 eV), and to another sort of outcome in 3. On bare oxides alone, it found a lower one in 4 of 7. "], "members": [{"member": "AlCl(CH₃)₂", "note": "F* + AlCl(CH₃)₂ → Cl* + AlF(CH₃)₂. The gas is bound as an adduct, by its Al to the surface's F. It's on the prepared surface, which can rebuild to a lower form. Its own record lists a doubt.", "r²SCAN+rVV10": -1.77, "HSE06-D3(BJ)": -1.78, "rev-vdW-DF2": -1.55, "RPBE": -0.76, "ωB97M-V": -1.75}, {"member": "AlCl₂(CH₃)", "note": "F* + AlCl₂(CH₃) → Cl* + AlFCl(CH₃). The gas is bound as an adduct, by its Al to the surface's F. It's on the prepared surface, which can rebuild to a lower form. Its own record lists a doubt.", "r²SCAN+rVV10": -1.67, "HSE06-D3(BJ)": -1.69, "rev-vdW-DF2": -1.44, "RPBE": -0.66, "ωB97M-V": -1.65}, {"member": "AlCl₃", "note": "F* + AlCl₃ → Cl* + AlFCl₂. The gas is bound as an adduct, by its Al to the surface's F. It's on the prepared surface, which can rebuild to a lower form. Its own record lists a doubt.", "r²SCAN+rVV10": -1.6, "HSE06-D3(BJ)": -1.63, "rev-vdW-DF2": -1.35, "RPBE": -0.58, "ωB97M-V": -1.56}], "agreement": {"margin": 0.03, "all methods but RPBE": {"on_each_member's_sign": {"agree": 3, "disagree": 0}, "on_each_pair's_order": {"agree": 3, "disagree": 0}}, "all methods": {"on_each_member's_sign": {"agree": 3, "disagree": 0}, "on_each_pair's_order": {"agree": 3, "disagree": 0}}, "HSE06-D3(BJ) against r²SCAN+rVV10": {"on_each_member's_sign": {"agree": 3, "disagree": 0}, "on_each_pair's_order": {"agree": 3, "disagree": 0}, "mean_difference": -0.02, "mean_absolute_difference_as_percent_of_the_mean_size": 1.2, "mean_absolute_difference_in_changes_between_members_as_percent_of_their_mean_size": 11.8}, "rev-vdW-DF2 against r²SCAN+rVV10": {"on_each_member's_sign": {"agree": 3, "disagree": 0}, "on_each_pair's_order": {"agree": 3, "disagree": 0}, "mean_difference": 0.233, "mean_absolute_difference_as_percent_of_the_mean_size": 13.9, "mean_absolute_difference_in_changes_between_members_as_percent_of_their_mean_size": 17.6}, "ωB97M-V against r²SCAN+rVV10": {"on_each_member's_sign": {"agree": 3, "disagree": 0}, "on_each_pair's_order": {"agree": 3, "disagree": 0}, "mean_difference": 0.0267, "mean_absolute_difference_as_percent_of_the_mean_size": 1.6, "mean_absolute_difference_in_changes_between_members_as_percent_of_their_mean_size": 11.8}, "RPBE against r²SCAN+rVV10": {"on_each_member's_sign": {"agree": 3, "disagree": 0}, "on_each_pair's_order": {"agree": 3, "disagree": 0}, "mean_difference": 1.01, "mean_absolute_difference_as_percent_of_the_mean_size": 60.3, "mean_absolute_difference_in_changes_between_members_as_percent_of_their_mean_size": 5.9}}}, {"quantity": "the reaction energy, in eV", "methods_and_checks": ["A model of a step in thermal atomic layer etching. Materials and reagents are varied systematically, so this pair needn't be a known or workable etch. A star marks what is bound to the surface. Each gas is the one written molecule, though some would condense or form dimers, as those of Al and Ga do strongly. Plane-wave PAW DFT on slabs in the DFT code, with no zero-point terms. A learned potential proposed the structures, r²SCAN+rVV10 converged them, and any other method is a single point on those. This sort missed our check against the temperatures at which chlorosilanes begin to exchange Cl for F on fluoride powders, which tests only an order. Over 14 cases, the path's highest point over the free reagent in r²SCAN+rVV10 put 16 of 22 like pairs (73%) in the measured order, where the mark was 75% and chance gives 50%. No other reagent or sort of surface was tested. Si(CH₃)₄, which doesn't react, lay above SiCl₄ on 5 of the 5 fluorides that have both values, where the mark was 5 of 6. No single step's measured barrier was found. RPBE has no dispersion term, so can put a state that dispersion binds, as it does a large adsorbed molecule, far too high. The methods' agreement is therefore also counted without it. A search with twice the effort and another seed led DFT to a highest saddle or a product over 0.1 eV lower in 8 of 28 repeated cases (by up to 1.19 eV), and to another sort of outcome in 3. On bare oxides alone, it found a lower one in 4 of 7. "], "members": [{"member": "AlCl(CH₃)₂", "note": "F* + AlCl(CH₃)₂ → Cl* + AlF(CH₃)₂. It's on the prepared surface, which can rebuild to a lower form. Its own record lists a doubt.", "r²SCAN+rVV10": -0.02, "HSE06-D3(BJ)": -0.06, "rev-vdW-DF2": -0.04, "RPBE": 0.04, "ωB97M-V": -0.04}, {"member": "AlCl₂(CH₃)", "note": "F* + AlCl₂(CH₃) → Cl* + AlFCl(CH₃). It's on the prepared surface, which can rebuild to a lower form. Its own record lists a doubt.", "r²SCAN+rVV10": -0.04, "HSE06-D3(BJ)": -0.09, "rev-vdW-DF2": -0.06, "RPBE": 0.02, "ωB97M-V": -0.07}, {"member": "AlCl₃", "note": "F* + AlCl₃ → Cl* + AlFCl₂. It's on the prepared surface, which can rebuild to a lower form. Its own record lists a doubt.", "r²SCAN+rVV10": -0.03, "HSE06-D3(BJ)": -0.07, "rev-vdW-DF2": -0.04, "RPBE": 0.05, "ωB97M-V": -0.05}], "agreement": {"margin": 0.03, "all methods but RPBE": {"on_each_member's_sign": {"agree": 1, "disagree": 0, "too_close_to_tell": 2}, "on_each_pair's_order": {"agree": 0, "disagree": 0, "too_close_to_tell": 3}}, "all methods": {"on_each_member's_sign": {"agree": 0, "disagree": 2, "too_close_to_tell": 1}, "on_each_pair's_order": {"agree": 0, "disagree": 0, "too_close_to_tell": 3}}, "HSE06-D3(BJ) against r²SCAN+rVV10": {"on_each_member's_sign": {"agree": 1, "disagree": 0, "too_close_to_tell": 2}, "on_each_pair's_order": {"agree": 0, "disagree": 0, "too_close_to_tell": 3}, "mean_difference": -0.0433, "mean_absolute_difference_as_percent_of_the_mean_size": null, "mean_absolute_difference_in_changes_between_members_as_percent_of_their_mean_size": null}, "rev-vdW-DF2 against r²SCAN+rVV10": {"on_each_member's_sign": {"agree": 1, "disagree": 0, "too_close_to_tell": 2}, "on_each_pair's_order": {"agree": 0, "disagree": 0, "too_close_to_tell": 3}, "mean_difference": -0.0167, "mean_absolute_difference_as_percent_of_the_mean_size": null, "mean_absolute_difference_in_changes_between_members_as_percent_of_their_mean_size": null}, "ωB97M-V against r²SCAN+rVV10": {"on_each_member's_sign": {"agree": 1, "disagree": 0, "too_close_to_tell": 2}, "on_each_pair's_order": {"agree": 0, "disagree": 0, "too_close_to_tell": 3}, "mean_difference": -0.0233, "mean_absolute_difference_as_percent_of_the_mean_size": null, "mean_absolute_difference_in_changes_between_members_as_percent_of_their_mean_size": null}, "RPBE against r²SCAN+rVV10": {"on_each_member's_sign": {"agree": 0, "disagree": 0, "too_close_to_tell": 3}, "on_each_pair's_order": {"agree": 0, "disagree": 0, "too_close_to_tell": 3}, "mean_difference": 0.0667, "mean_absolute_difference_as_percent_of_the_mean_size": null, "mean_absolute_difference_in_changes_between_members_as_percent_of_their_mean_size": null}}}]}